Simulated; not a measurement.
{"formula": "FeSbTe", "space_group": "Pmn2_1", "property": "Bader charges", "method": {"name": "r²SCAN, with Bader's analysis of the density", "program": "our DFT code", "known_error": "In our tests on over 100 crystals, our DFT code's and VASP's mean charges of an element differed by 0.01 e in the median, and by about 0.3 e at most, in perchlorates, where our DFT code's match a calculation with all the electrons."}, "notes": ["A Bader charge is not an oxidation state: in a salt it's usually smaller, and in an alloy it also counts how the atoms share the space.", "Our own script averages the atoms' charges, and gives any maximum of the density on a bond between two like atoms of a non-metal or metalloid to those atoms.", "Electrons between the atoms, as in an electride, count as an atom's unless the density has a maximum there.", "The values leave out spin–orbit coupling.", "The remaining notes are on the crystal's structure and ground state.", "r²SCAN can give a metal moments that are too large, or that the real one lacks, and can choose the wrong order."], "caution": "The crystal's structure or ground state is in some doubt; see the notes after the results.", "values": {"mean_charges_e": {"Fe": 0.19, "Sb": 0.09, "Te": -0.28}, "mean_basin_volumes_Å3": {"Fe": 12.8, "Sb": 24.6, "Te": 26.7}}, "structure": {"cell": {"a": 3.664, "b": 6.412, "c": 5.455}, "sites": [["Fe", "2a", 0, 0.2474, 0], ["Sb", "2a", 0, 0.603, 0.2119], ["Te", "2a", 0, 0.8868, 0.7979]], "relaxed_in": "r²SCAN", "starting_structure": "a calculated one from the Open Quantum Materials Database"}, "ground_state": {"method": "r²SCAN", "program": "our DFT code", "energy_above_hull_meV_per_atom": 78, "magnetic_order": "antiferromagnetic"}, "notes_on_the_results": {"notes": ["The remaining notes are on the crystal's structure and ground state.", "The ground state's bands, in r²SCAN, touch or overlap only slightly, and that functional can close a real gap."]}, "run_times": {"this_property": ["Our DFT code, r²SCAN single point with Bader charges (6 atoms, 672 k-points, spin-polarised): 95 s on 16 vCPUs (Intel Xeon)."]}}